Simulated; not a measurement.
{"formula": "NbPt4Be3", "space_group": "P4/mmm", "property": "optical response and colour of a metal", "method": {"name": "r²SCAN", "program": "dft", "known_error": "In our tests on 21 metals, its reflectance near 633 nm missed the measured one by 4 percentage points in the median, but by 19 to 28 in copper, TiN and AuAl₂, and in an earlier test by 38 in VN."}, "notes": ["The spectrum is that of independent particles, without local fields or spin–orbit coupling. The free electrons' damping isn't calculated, but taken as 0.1 eV. The transitions between bands are smeared by 0.1 eV, and their lifetimes, which would smooth peaks and dips, are left out.", "A reflectance is a flat surface's at normal incidence, and the colour is that of its mirror reflection in daylight. They and ε are means over polarisations. The film is free-standing and has that mean ε, and the sunlight is AM1.5G. The sphere is far smaller than the wavelength, and a value for a range is a mean over photon energy.", "The lowest plasmon is taken as the first energy at which ε₁ rises through zero with an ε₂ under 2, or under 5 if that zero is sharp. The strongest peak of energy loss can lie far higher. Over 8 eV ε₁ often grazes zero, so the plasmon can be many eV wide, and another zero could have counted. Its energy hasn't been tested against measurement."], "values": {"unscreened_plasma_energy_of_free_electrons_eV": 5.62, "least_unscreened_plasma_energy_over_polarisations_eV": 4.97, "polarisation_of_plasmon_and_onset": "across c", "lowest_plasmon_eV": 23.98, "interband_onset_eV": null, "reflectance_percent": {"450 nm": 52, "550 nm": 55, "633 nm": 58, "650 nm": 59}, "permittivity_at_633_nm": {"ε1": -2.3, "ε2": 24}, "interband_ε2": {"0.5 eV": 26, "0.75 eV": 24, "1 eV": 27, "1.25 eV": 31, "1.5 eV": 31, "2 eV": 23, "3 eV": 16, "5 eV": 9.0}, "plasmonic_quality_−ε1/ε2_at_633_nm": 0.1, "colour_CIELAB": {"L*": 79, "a*": 1, "b*": 4, "C*": 4}, "sunlight_absorbed_by_an_opaque_piece_percent": 40, "daylight_through_a_10_nm_film_percent": 21, "width_of_hyperbolic_range_eV": 0.0, "absorption_of_a_small_sphere_in_water_um2_per_um3": {"400 to 700 nm": 14, "700 to 1350 nm": 4.6}, "mean_interband_ε2_from_800_to_2500_nm": 28}, "structure": {"cell": {"a": 2.798, "c": 12.767}, "sites": [["Nb", "1a", 0, 0, 0], ["Pt", "2h", 0.5, 0.5, 0.1634], ["Pt", "2h", 0.5, 0.5, 0.3886], ["Be", "1b", 0, 0, 0.5], ["Be", "2g", 0, 0, 0.2727]], "relaxed_in": "r²SCAN", "starting_structure": "a guess, made by putting other elements into another crystal's structure, and relaxing or resizing it with learned potentials"}, "ground_state": {"method": "r²SCAN", "program": "dft", "energy_above_hull_meV_per_atom": 0, "magnetic_order": "none"}, "notes_on_the_results": {"notes": ["The free electrons' plasma energy is 5.62 eV (5.9 across c and 5.0 along c). The plasmon is given for light polarised across c, where the crystal conducts best. That polarisation's ε₁ first rises through zero at 1.22 eV, but with an ε₂ of 30 that is too damped to count as a plasmon. The lowest zero that is sharp, or has little loss, is the plasmon at 23.98 eV.", "Up to 8 eV, the mean ε₂ of the transitions between bands has a local peak of 32 at 1.4 eV. For light polarised across c, the ε₂ of the transitions between bands is already over 1 at 0.3 eV, the lowest energy that is looked at, so no onset is given. A clear window, in which it stays under 1 just above the plasmon, is looked for only where the plasmon lies under 5 eV.", "At 633 nm, depending on the polarisation, it reflects 57% across c and 60% along c, a contrast of 2 points by the unrounded values.", "The absorption of a small sphere of it in water has no strong, clear peak between 0.5 and 5 eV, but rises to 54 μm² per μm³ by 5 eV. The sphere's plasmon needs ε₁ near −3.5 and a small ε₂.", "From 4.68 eV to 5.71 eV, ε₁ is negative for one polarisation and positive for another, and that is the widest of several such stretches. But to count as hyperbolic it has to be larger in size than ε₂ in both, and no such range is 0.05 eV wide. Within that stretch it comes nearest at 5.52 eV, where ε is −2.3 + 8.5i across c and 0.79 + 8.3i along c."]}, "run_times": {"this_property": ["r²SCAN single point with independent-particle optics (8 atoms, 576 k-points, 288-point k-mesh for the optics, 105 bands, k·p interpolation between the k-points): 52 s on 4 vCPUs (AMD EPYC)."]}}